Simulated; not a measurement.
{"formula": "C48H20Cl4", "space_group": "P-1", "property": "spin–orbit splittings at the band edges", "method": {"name": "r²SCAN with spin–orbit coupling", "program": "dft", "known_error": "In our tests on 11 semiconductors with no atom heavier than tellurium, r²SCAN's split-off energies were typically 5% under the measured ones (in Carrier and Wei, arXiv:cond-mat/0403409), while its gaps are usually too narrow, and its spin splittings have had only one test against measurement (Sakano et al., arXiv:1205.3005)."}, "notes": ["The bands, and so the gap, were made self-consistent with spin–orbit coupling, with no atom moved.", "The crystal has an inversion, which with time reversal keeps every level twofold, so no band's spins are split.", "Coordinates of k are in the reciprocal axes of the conventional cell.", "The remaining notes are on the crystal's structure and ground state.", "In a crystal of molecules, the gap in r²SCAN+rVV10 was typically 35 to 45% narrower than by G₀W₀ in our tests."], "values": {"r²SCAN_gap_without_the_coupling_eV": 2.2, "r²SCAN_gap_with_the_coupling_eV": 2.2, "valence_top_at": "Γ", "conduction_bottom_at": "zone-boundary point k = (0.5, 0.5, 0)", "valence_spin_splitting_meV": 0, "valence_spin_splitting_coefficient_α_eV_Å": 0, "conduction_spin_splitting_meV": 0, "conduction_spin_splitting_coefficient_α_eV_Å": 0}, "structure": {"cell": {"a": 3.943, "b": 13.982, "c": 14.722, "alpha": 66.17, "beta": 85.83, "gamma": 83.95}, "sites": [["C", "2i", -0.0071, 0.2708, 0.2991], ["C", "2i", 0.0219, 0.9161, 0.5967], ["C", "2i", 0.0272, 0.7073, 0.6142], ["C", "2i", 0.0324, 0.9642, 0.7664], ["C", "2i", 0.0485, 0.8341, 0.6914], ["C", "2i", 0.0358, 0.9773, 0.4127], ["C", "2i", 0.0544, 0.8934, 0.5096], ["C", "2i", 0.0596, 0.3917, 0.3764], ["C", "2i", 0.0772, 0.9555, 0.3272], ["C", "2i", 0.1061, 0.8592, 0.7744], ["C", "2i", 0.1007, 0.9865, 0.8485], ["C", "2i", 0.1031, 0.7889, 0.5192], ["C", "2i", 0.0862, 0.3504, 0.2076], ["C", "2i", 0.1541, 0.4679, 0.2869], ["C", "2i", 0.1607, 0.4464, 0.2022], ["C", "2i", 0.2258, 0.8529, 0.3383], ["C", "2i", 0.2396, 0.9109, 0.9335], ["C", "2i", 0.2321, 0.7689, 0.4341], ["C", "2i", 0.2579, 0.7845, 0.8615], ["C", "2i", 0.3237, 0.809, 0.9397], ["C", "2i", 0.3932, 0.8351, 0.2581], ["C", "2i", 0.3984, 0.6712, 0.4428], ["C", "2i", 0.4429, 0.345, 0.6368], ["C", "2i", 0.4455, 0.2609, 0.7295], ["H", "2i", 0.0687, 0.4065, 0.4427], ["H", "2i", 0.0609, 0.0661, 0.8431], ["H", "2i", 0.1163, 0.3354, 0.141], ["H", "2i", 0.2292, 0.5423, 0.2817], ["H", "2i", 0.2956, 0.9316, 0.9941], ["H", "2i", 0.3388, 0.7069, 0.8651], ["H", "2i", 0.3068, 0.4196, 0.6276], ["H", "2i", 0.4476, 0.7504, 1.0044], ["H", "2i", 0.4124, 0.8992, 0.1866], ["H", "2i", 0.4195, 0.6083, 0.5155], ["Cl", "2i", 0.2282, 0.2761, 0.8302], ["Cl", "2i", 0.283, 0.5405, 0.0888]], "relaxed_in": "r²SCAN+rVV10", "starting_structure": "a measured one from the Crystallography Open Database"}, "ground_state": {"method": "r²SCAN+rVV10", "program": "dft", "energy_above_hull_meV_per_atom": 167, "magnetic_order": "none"}, "notes_on_the_results": {"notes": ["Without the coupling, the valence edge at Γ has three levels within 149 meV. With it, the second pair of levels there lies 64 meV lower than the first, and the third 149 meV lower. The closest fit to one threefold level has a split-off energy of 2.2 meV. That doesn't count as a value, since unrelated levels can fit so small an energy by chance.", "Without the coupling, the conduction edge at the zone-boundary point k = (0.5, 0.5, 0) has three levels within 89 meV. With it, the second pair of levels there lies 48 meV higher than the first, and the third 89 meV higher. The closest fit to one threefold level has a split-off energy of under 1 meV. That doesn't count as a value, since unrelated levels can fit so small an energy by chance."]}, "run_times": {"this_property": ["r²SCAN single point, 2 runs (72 atoms): 10 s (20 k-points) and 23 s (60 k-points) on 16 vCPUs (Intel Xeon).", "r²SCAN single point with band energies, 2 runs (72 atoms, 20 k-points): 30 s (bands at 59 k-points) and 49 s (bands at 80 k-points) on 16 vCPUs (Intel Xeon).", "r²SCAN+SOC single point with band energies (72 atoms, 20 k-points, with a search for the band edges over many further k-points): 52 s on 16 vCPUs (Intel Xeon).", "Together these used 44 vCPU-minutes."]}}